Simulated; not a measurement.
{"formula": "Zr2GaN", "space_group": "R-3m", "property": "relaxed structure and formation energy", "method": {"name": "r²SCAN", "program": "dft", "known_error": "On compounds other than oxides and halides in our tests, it missed measured formation enthalpies by 0.06 eV per atom and volumes by 1.6% on average. Its competing phases and elements may have used any of our builds. Put on one zero, their energies agreed within 0.13 meV per atom in nine of ten, but about one magnetic run in fifty ended in another state."}, "notes": ["A learned potential took the relaxation's first steps, and DFT finished it. No distortion of lower symmetry was looked for, except any that an order of spins or orbitals brings, so the crystal may be unstable against one.", "The hull is built from a list of measured and predicted phases of these elements, in the same method. Most of those were relaxed by a learned potential and then loosely by DFT, which in a few left the potential's cell as it was.", "In our tests the cohesive energies of 22 transition metals missed by 0.4 eV per atom on average, and a compound carries its elements' errors in proportion.", "The states at the Fermi level are averaged over about 0.1 eV.", "The formation energy is relative to ω-Zr (lower in r²SCAN than its usual form), α-Ga and N₂ molecules."], "structure": {"cell": {"a": 3.261, "c": 20.929}, "sites": [["Zr", "6c", 0, 0, 0.2275], ["Ga", "3a", 0, 0, 0], ["N", "3b", 0, 0, 0.5]], "relaxed_in": "r²SCAN", "before_relaxation": {"source": "a calculated one from the Alexandria database", "space_group": "R-3m", "cell": {"a": 3.273, "c": 21.196}, "sites": [["Zr", "6c", 0, 0, 0.227], ["Ga", "3a", 0, 0, 0], ["N", "3b", 0, 0, 0.5]]}}, "values": {"formation_energy_eV_per_atom": -1.23, "energy_above_hull_meV_per_atom": 109, "cohesive_energy_eV_per_atom": 5.98, "band_gap_eV": 0.0, "states_at_fermi_level_per_eV_per_atom": 0.35, "unenhanced_sommerfeld_coefficient_mJ_per_K2_per_mol_of_atoms": 0.83, "density_g_per_cm3": 6.88, "volume_Å3_per_atom": 16.06, "magnetic_order": "none", "dimensions_of_bonding": 3, "is_polar": false, "nearest_neighbours_Å": {"Zr–N": 2.27, "Zr–Ga": 2.91}, "neighbours": {"Zr": "3 N at 2.27 Å, 3 Ga at 2.91 Å and 9 Zr (3 at 3.17 and 6 at 3.26 Å)", "Ga": "6 Zr at 2.91 Å and 6 Ga at 3.26 Å [cuboctahedron]", "N": "6 Zr at 2.27 Å [NZr₆ octahedron]"}, "lowest_mixture_of_other_formulas": [{"formula": "ZrGa", "space_group": "I4_1/amd", "share_of_atoms": 0.5, "formation_energy_eV_per_atom": -0.724, "structure_is_from": "the Materials Project"}, {"formula": "ZrN", "space_group": "P6_3/mmc", "share_of_atoms": 0.5, "formation_energy_eV_per_atom": -1.953, "structure_is_from": "our own calculations"}], "energy_above_that_mixture_meV_per_atom": 109}, "notes_on_the_results": {"notes": ["Through its 3 N, Zr shares edges with 3 Zr, and corners with 9 Zr (Zr–N–Zr 92 to 180°). That count leaves out Ga.", "Another structure of this formula, one built by analogy with a form of Zr₂InN, in space group P6_3/mmc, lies 39 meV per atom below the crystal. That structure has a formation energy of −1.269 eV per atom and 16.1 Å³ per atom, and is listed with 8 atoms in its primitive cell. On its own mesh of k-points, that structure's gap is zero in r²SCAN.", "The ZrN in the mixture lies 16 meV per atom below a measured form, which is in space group Fm-3m (COD 1538058).", "No lower state came from starting with parallel spins."]}, "run_times": {"relaxation_and_ground_state": ["The learned potential PET-MAD, first guess at the structure, which DFT may not use (4 atoms): 13 s on 4 vCPUs (AMD EPYC).", "r²SCAN single point, 4 runs (4 atoms): from 5 s (196 k-points, spin-polarised) to 7 s (578 k-points, spin-polarised, light settings) on 4 vCPUs (AMD EPYC), summing to 25 s.", "r²SCAN relaxation (4 atoms, 722 k-points, 5 steps): 10 s on 4 vCPUs (AMD EPYC).", "r²SCAN relaxation (4 atoms, 3,200 k-points, 5 steps): 13 s on 16 vCPUs (AMD EPYC).", "r²SCAN single point with band energies (4 atoms, 722 k-points, bands at 319 k-points): 11 s on 4 vCPUs (AMD EPYC).", "Together these used 7.4 vCPU-minutes."]}}